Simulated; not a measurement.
{"series": "Ions by the loss of Cl from SiMe₄₋ₙClₙ, in the gas", "what_changes": "the number of Me ligands that Cl replaces, n", "about": "These values are gathered from the members' own records, and the series may have further members that aren't given here. A pair of members is compared in the methods that have both. The methods disagree on it if two put it in opposite orders, each by more than any stated margin, and it's otherwise too close to tell if one is within that margin. Signs are counted likewise. A percentage is null where the mean size is within the margin. Agreement between methods doesn't show that they're right.", "quantities": [{"quantity": "the threshold at 0 K of dissociative attachment, with the electron on what is lost, in eV", "methods_and_checks": ["A threshold is the least energy that an electron has to bring for the parts at rest, with no barrier or resonance calculated, and a negative one means that the step gives out energy. Single points in PySCF, in a triple-zeta basis with diffuse functions (quadruple zeta for CCSD(T)), on ωB97X-D3(BJ) structures, with a shared spin–orbit shift and, unless the value is vertical, zero-point energy. A member may never have been made. Each ion has the lowest form that any start reached. Other isomers weren't searched for, and may lie lower. Thresholds of attachment aren't checked against measurements."], "members": [{"member": "e⁻ + SiMe3Cl → SiMe3 + Cl⁻", "ωB97M-V": 1.57, "PBE0-D3(BJ)": 1.43, "r²SCAN-D4": 1.37, "B2GP-PLYP-D3(BJ)": 1.49, "CCSD(T)": 1.51}, {"member": "e⁻ + SiMe2Cl2 → SiMe2Cl + Cl⁻", "ωB97M-V": 1.44, "PBE0-D3(BJ)": 1.31, "r²SCAN-D4": 1.25, "B2GP-PLYP-D3(BJ)": 1.36, "CCSD(T)": 1.41}, {"member": "e⁻ + SiMeCl3 → SiMeCl2 + Cl⁻", "ωB97M-V": 1.29, "PBE0-D3(BJ)": 1.17, "r²SCAN-D4": 1.11, "B2GP-PLYP-D3(BJ)": 1.22, "CCSD(T)": 1.28}, {"member": "e⁻ + SiCl4 → SiCl3 + Cl⁻", "ωB97M-V": 1.15, "PBE0-D3(BJ)": 1.03, "r²SCAN-D4": 0.96, "B2GP-PLYP-D3(BJ)": 1.08, "CCSD(T)": 1.16}], "agreement": {"margin": 0.05, "all methods": {"on_each_member's_sign": {"agree": 4, "disagree": 0}, "on_each_pair's_order": {"agree": 6, "disagree": 0}}, "PBE0-D3(BJ) against ωB97M-V": {"on_each_member's_sign": {"agree": 4, "disagree": 0}, "on_each_pair's_order": {"agree": 6, "disagree": 0}, "mean_difference": -0.128, "mean_absolute_difference_as_percent_of_the_mean_size": 9.4, "mean_absolute_difference_in_changes_between_members_as_percent_of_their_mean_size": 5.0}, "r²SCAN-D4 against ωB97M-V": {"on_each_member's_sign": {"agree": 4, "disagree": 0}, "on_each_pair's_order": {"agree": 6, "disagree": 0}, "mean_difference": -0.19, "mean_absolute_difference_as_percent_of_the_mean_size": 13.9, "mean_absolute_difference_in_changes_between_members_as_percent_of_their_mean_size": 4.3}, "B2GP-PLYP-D3(BJ) against ωB97M-V": {"on_each_member's_sign": {"agree": 4, "disagree": 0}, "on_each_pair's_order": {"agree": 6, "disagree": 0}, "mean_difference": -0.075, "mean_absolute_difference_as_percent_of_the_mean_size": 5.5, "mean_absolute_difference_in_changes_between_members_as_percent_of_their_mean_size": 2.8}, "CCSD(T) against ωB97M-V": {"on_each_member's_sign": {"agree": 4, "disagree": 0}, "on_each_pair's_order": {"agree": 6, "disagree": 0}, "mean_difference": -0.0225, "mean_absolute_difference_as_percent_of_the_mean_size": 2.0, "mean_absolute_difference_in_changes_between_members_as_percent_of_their_mean_size": 16.3}}}, {"quantity": "the threshold at 0 K of dissociative ionisation, in eV", "methods_and_checks": ["A threshold is the least energy that an electron has to bring for the parts at rest, with no barrier or resonance calculated, and a negative one means that the step gives out energy. Single points in PySCF, in a triple-zeta basis with diffuse functions (quadruple zeta for CCSD(T)), on ωB97X-D3(BJ) structures, with a shared spin–orbit shift and, unless the value is vertical, zero-point energy. A member may never have been made. Each ion has the lowest form that any start reached. Other isomers weren't searched for, and may lie lower. The check that follows covers only the members that are marked as within it. On 16 measured thresholds of dissociative ionisation (of halomethanes, three hydrides and three carbonyls), ωB97M-V is off by a mean of 0.25 eV (2.1%), which passes the limit of 3% that was set beforehand, as do its trends."], "members": [{"member": "e⁻ + SiMe3Cl → SiMe3⁺ + Cl + 2 e⁻", "ωB97M-V": 11.2, "PBE0-D3(BJ)": 11.18, "r²SCAN-D4": 11.24, "B2GP-PLYP-D3(BJ)": 11.16, "CCSD(T)": 11.29}, {"member": "e⁻ + SiMe2Cl2 → SiMe2Cl⁺ + Cl + 2 e⁻", "ωB97M-V": 11.59, "PBE0-D3(BJ)": 11.58, "r²SCAN-D4": 11.63, "B2GP-PLYP-D3(BJ)": 11.54, "CCSD(T)": 11.66}, {"member": "e⁻ + SiMeCl3 → SiMeCl2⁺ + Cl + 2 e⁻", "ωB97M-V": 12.01, "PBE0-D3(BJ)": 12.01, "r²SCAN-D4": 12.04, "B2GP-PLYP-D3(BJ)": 11.96, "CCSD(T)": 12.06}, {"member": "e⁻ + SiCl4 → SiCl3⁺ + Cl + 2 e⁻", "ωB97M-V": 12.49, "PBE0-D3(BJ)": 12.5, "r²SCAN-D4": 12.51, "B2GP-PLYP-D3(BJ)": 12.43, "CCSD(T)": 12.52}], "agreement": {"margin": 0.05, "all methods": {"on_each_member's_sign": {"agree": 4, "disagree": 0}, "on_each_pair's_order": {"agree": 6, "disagree": 0}}, "PBE0-D3(BJ) against ωB97M-V": {"on_each_member's_sign": {"agree": 4, "disagree": 0}, "on_each_pair's_order": {"agree": 6, "disagree": 0}, "mean_difference": -0.005, "mean_absolute_difference_as_percent_of_the_mean_size": 0.1, "mean_absolute_difference_in_changes_between_members_as_percent_of_their_mean_size": 2.3}, "r²SCAN-D4 against ωB97M-V": {"on_each_member's_sign": {"agree": 4, "disagree": 0}, "on_each_pair's_order": {"agree": 6, "disagree": 0}, "mean_difference": 0.0325, "mean_absolute_difference_as_percent_of_the_mean_size": 0.3, "mean_absolute_difference_in_changes_between_members_as_percent_of_their_mean_size": 1.6}, "B2GP-PLYP-D3(BJ) against ωB97M-V": {"on_each_member's_sign": {"agree": 4, "disagree": 0}, "on_each_pair's_order": {"agree": 6, "disagree": 0}, "mean_difference": -0.05, "mean_absolute_difference_as_percent_of_the_mean_size": 0.4, "mean_absolute_difference_in_changes_between_members_as_percent_of_their_mean_size": 1.4}, "CCSD(T) against ωB97M-V": {"on_each_member's_sign": {"agree": 4, "disagree": 0}, "on_each_pair's_order": {"agree": 6, "disagree": 0}, "mean_difference": 0.06, "mean_absolute_difference_as_percent_of_the_mean_size": 0.5, "mean_absolute_difference_in_changes_between_members_as_percent_of_their_mean_size": 4.7}}}, {"quantity": "the threshold at 0 K of dissociative attachment, with the electron on what remains, in eV", "methods_and_checks": ["A threshold is the least energy that an electron has to bring for the parts at rest, with no barrier or resonance calculated, and a negative one means that the step gives out energy. Single points in PySCF, in a triple-zeta basis with diffuse functions (quadruple zeta for CCSD(T)), on ωB97X-D3(BJ) structures, with a shared spin–orbit shift and, unless the value is vertical, zero-point energy. A member may never have been made. Each ion has the lowest form that any start reached. Other isomers weren't searched for, and may lie lower. Thresholds of attachment aren't checked against measurements."], "members": [{"member": "e⁻ + SiMe3Cl → SiMe3⁻ + Cl", "ωB97M-V": 4.23, "PBE0-D3(BJ)": 4.23, "r²SCAN-D4": 4.26, "B2GP-PLYP-D3(BJ)": 4.22, "CCSD(T)": 4.12}, {"member": "e⁻ + SiMe2Cl2 → SiMe2Cl⁻ + Cl", "ωB97M-V": 3.43, "PBE0-D3(BJ)": 3.46, "r²SCAN-D4": 3.52, "B2GP-PLYP-D3(BJ)": 3.44, "CCSD(T)": 3.37}, {"member": "e⁻ + SiMeCl3 → SiMeCl2⁻ + Cl", "ωB97M-V": 2.59, "PBE0-D3(BJ)": 2.64, "r²SCAN-D4": 2.71, "B2GP-PLYP-D3(BJ)": 2.61, "CCSD(T)": 2.58}, {"member": "e⁻ + SiCl4 → SiCl3⁻ + Cl", "ωB97M-V": 1.71, "PBE0-D3(BJ)": 1.76, "r²SCAN-D4": 1.84, "B2GP-PLYP-D3(BJ)": 1.75, "CCSD(T)": 1.77}], "agreement": {"margin": 0.05, "all methods": {"on_each_member's_sign": {"agree": 4, "disagree": 0}, "on_each_pair's_order": {"agree": 6, "disagree": 0}}, "PBE0-D3(BJ) against ωB97M-V": {"on_each_member's_sign": {"agree": 4, "disagree": 0}, "on_each_pair's_order": {"agree": 6, "disagree": 0}, "mean_difference": 0.0325, "mean_absolute_difference_as_percent_of_the_mean_size": 1.1, "mean_absolute_difference_in_changes_between_members_as_percent_of_their_mean_size": 2.0}, "r²SCAN-D4 against ωB97M-V": {"on_each_member's_sign": {"agree": 4, "disagree": 0}, "on_each_pair's_order": {"agree": 6, "disagree": 0}, "mean_difference": 0.0925, "mean_absolute_difference_as_percent_of_the_mean_size": 3.1, "mean_absolute_difference_in_changes_between_members_as_percent_of_their_mean_size": 3.9}, "B2GP-PLYP-D3(BJ) against ωB97M-V": {"on_each_member's_sign": {"agree": 4, "disagree": 0}, "on_each_pair's_order": {"agree": 6, "disagree": 0}, "mean_difference": 0.015, "mean_absolute_difference_as_percent_of_the_mean_size": 0.7, "mean_absolute_difference_in_changes_between_members_as_percent_of_their_mean_size": 1.9}, "CCSD(T) against ωB97M-V": {"on_each_member's_sign": {"agree": 4, "disagree": 0}, "on_each_pair's_order": {"agree": 6, "disagree": 0}, "mean_difference": -0.03, "mean_absolute_difference_as_percent_of_the_mean_size": 2.0, "mean_absolute_difference_in_changes_between_members_as_percent_of_their_mean_size": 6.7}}}]}